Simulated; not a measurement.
{"formula": "Cs2BaCl4", "space_group": "Pbam", "property": "electric field gradients and quadrupole couplings", "method": {"name": "r²SCAN+rVV10", "program": "dft", "known_error": "In our tests on 74 crystals, 83 quadrupole couplings of various elements lay typically 10% from the measured ones, and within 25% four times in five, though small ones can be far off."}, "notes": ["The gradients are for atoms at rest. Vzz is the tensor's principal value of largest size. A coupling is the size of eQVzz/h, for the isotope's tabulated quadrupole moment Q (Stone, IAEA, INDC(NDS)-0833, 2021). A site's number counts its element's sites in the structure's order.", "The remaining notes are on the crystal's structure and ground state.", "The gap of a halide in r²SCAN+rVV10 is typically 25 to 35% too narrow, by our tests."], "caution": "Some of these results are doubtful; see the notes after them.", "values": {"sites": {"Cs": {"Vzz_1e21_V_per_m2": 4.61, "asymmetry": 0.94, "isotope": "133Cs", "quadrupole_coupling_size_MHz": 0.382, "highest_NQR_line_MHz": 0.074}, "Ba": {"Vzz_1e21_V_per_m2": 8.65, "asymmetry": 0.26, "isotope": "137Ba", "quadrupole_coupling_size_MHz": 49.4, "highest_NQR_line_MHz": 24.9}, "Cl1": {"Vzz_1e21_V_per_m2": -1.02, "asymmetry": 0.79, "Vzz_axis": "at 66° to its shortest bond (to Ba)", "isotope": "35Cl", "quadrupole_coupling_size_MHz": 2.02, "highest_NQR_line_MHz": 1.11}, "Cl2": {"Vzz_1e21_V_per_m2": -0.33, "asymmetry": 0.99, "isotope": "35Cl", "quadrupole_coupling_size_MHz": 0.642, "highest_NQR_line_MHz": 0.37}}}, "structure": {"cell": {"a": 8.497, "b": 13.223, "c": 4.871}, "sites": [["Cs", "4g", 0.0706, 0.3198, 0], ["Ba", "2b", 0, 0, 0.5], ["Cl", "4g", 0.212, 0.0517, 0], ["Cl", "4h", 0.1506, 0.7937, 0.5]], "relaxed_in": "r²SCAN+rVV10", "starting_structure": "a calculated one from the Alexandria database"}, "ground_state": {"method": "r²SCAN+rVV10", "program": "dft", "energy_above_hull_meV_per_atom": 52, "magnetic_order": "none"}, "notes_on_the_results": {"notes": ["By Löwdin's projections, Cl1's p orbital along the axis of Vzz holds 1.84 electrons, and the two across it 1.83 each on average; Cl2's p orbital along the axis of Vzz holds 1.82 electrons, and the two across it 1.83 each on average. These counts move charge from anions to cations, so they compare only between sites with like neighbours, and to about 0.03 electron. In our tests an imbalance of under 0.2 electron followed the gradient poorly.", "Where the asymmetry is near 1, Vzz's sign and axis say little.", "The remaining notes are on the crystal's structure and ground state.", "Another structure of this formula, one from the Materials Project in space group I-42d, lies 21 meV per atom below the crystal."]}, "run_times": {"this_property": ["r²SCAN+rVV10 single point with electric field gradients (14 atoms, 72 k-points): 46 s on 4 vCPUs (Intel Xeon).", "r²SCAN+rVV10 single point (14 atoms, 72 k-points): 41 s on 4 vCPUs (Intel Xeon).", "Together these used 5.8 vCPU-minutes."]}}